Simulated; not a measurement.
{"formula": "Fe3Al", "space_group": "I4/mmm", "property": "orbital make-up of the electronic states", "method": {"name": "r²SCAN, with Löwdin's projections of the states", "program": "our DFT code", "known_error": "In our tests on 61 crystals, our DFT code and VASP agreed within 0.05 eV on a centre and 1 point on a share nine times in ten, but another choice of orbitals often changes a share by 10 to 60% of itself, and typically moves a centre by 0.1 eV, or by 0.3 for an early metal's d and 0.7 for a metal's p."}, "notes": ["Our DFT code projects the states on free atoms' orbitals, made orthogonal by Löwdin's method, and our own script averages over energy, so counts and shares are approximate.", "A shell's centre is the mean energy of the middle 80% of its filled states, over all its element's atoms, and its marks are the means around their 10% and 90% points. Its count includes its share of the bonds, so a formally empty shell has one too.", "Energies are from the Fermi level, and states are counted down to −12 eV, or −17 for Al 3p. A shell may have gaps between its marks, so its centre is a mean and needn't be a level. Weight in a distant band can pull a mark far out, and the centre too.", "Densities of states are of both spins, and are converged to about 5%, except beside narrow peaks and in dips. Those at the Fermi level are averaged over about 0.1 eV, so beside a steep edge they take in its tail.", "The rest of the states lies in shells that aren't named, such as most elements' outer s, or in no orbital, as between the atoms. Most metals' empty p shells aren't projected on, so their neighbours' counts and shares take in part of that weight.", "The remaining notes are on the crystal's structure and ground state.", "r²SCAN puts the magnetic metals Cr, Fe and Co too low in energy beside many of their compounds, so one that has been made can seem unstable, most of all where that element is among its competing phases.", "r²SCAN can give a metal moments that are too large, or that the real one lacks, and can choose the wrong order."], "caution": "The crystal's structure or ground state is in some doubt; see the notes after the results.", "structure": {"cell": {"a": 3.861, "c": 13.059}, "sites": [["Fe", "4c", 0, 0.5, 0], ["Fe", "4d", 0, 0.5, 0.25], ["Fe", "4e", 0, 0, 0.1265], ["Al", "4e", 0, 0, 0.3725]], "relaxed_in": "r²SCAN", "starting_structure": "a calculated one from the Alexandria database"}, "values": {"filled_shells": {"Fe 3d": {"electrons_per_atom": 6.8, "centre_eV": -2.64, "lower_mark_eV": -4.6, "upper_mark_eV": -0.9}, "Al 3p": {"electrons_per_atom": 2.7, "centre_eV": -3.79, "lower_mark_eV": -6.7, "upper_mark_eV": -1.1}}, "states_at_the_fermi_level_per_eV_per_atom": 0.51, "mean_states_per_eV_per_atom_in_ranges_from_the_fermi_level": {"−1.5 to 0 eV": 0.87, "−0.3 to 0 eV": 0.59, "0 to 0.3 eV": 0.48, "0 to 1.5 eV": 0.6}, "shares_at_the_fermi_level_percent": {"Fe 3d": 74, "Al 3p": 13, "the rest": 13}, "states_at_the_fermi_level_per_eV_per_atom_of_its_element": {"Fe 3d": 0.51, "Al 3p": 0.26}}, "ground_state": {"method": "r²SCAN", "program": "our DFT code", "energy_above_hull_meV_per_atom": 30, "magnetic_order": "ferromagnetic"}, "notes_on_the_results": {"notes": ["Within 1.5 eV of the Fermi level the density of states, per eV and atom and averaged over about 0.1 eV, is highest (1.54) at the lower end of that range. Within 1.5 eV of the Fermi level it is lowest (0.42) at +1.05 eV.", "The remaining notes are on the crystal's structure and ground state.", "The crystal lies 30 meV per atom above another structure of this formula, one from our own calculations in space group R-3m."]}, "run_times": {"this_property": ["Our DFT code, r²SCAN single point with density of states (8 atoms, 10×10×10 k-mesh, 18×18×18 k-mesh for the density of states, spin-polarised): 38 s on 16 vCPUs (AMD EPYC)."]}}